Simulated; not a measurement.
{"formula": "CaAl4Si2O10(OH)2", "space_group": "Cc", "property": "Seebeck coefficient against doping and temperature", "of": {"carriers": "holes"}, "method": {"name": "Boltzmann equation at a constant relaxation time, on HSE06's bands with spin–orbit coupling, as our own script fitted them to its levels and r²SCAN's", "program": "The DFT code and BoltzTraP2 26.3.1", "known_error": "In our only tests with gaps over 1 eV in r²SCAN, on three oxides and TiCoSb, whose gaps reach 2.2 eV, it fell short of all 14 measured coefficients, typically by a third. Our checks add no k-points between the lines that a note describes, so a value can occasionally be off by several times what they show, above all where many bands cross near an edge, as in a supercell."}, "notes": ["Each mass is that of one parabolic band with as many holes and the same conductivity or Seebeck coefficient.", "While one sign of carrier conducts, the coefficient depends on how the relaxation time changes with energy, and not on its length. The second set of values has scattering in proportion to the density of states, which in doped crystals missed measurements by more, nearly always falling short, and sometimes had the wrong sign.", "Doping only moves the Fermi level in the static crystal's bands, which is crude at 10²¹ per cm³. Phonon drag and polarons are left out, and whether the crystal can be so doped or so heated isn't calculated.", "The remaining notes are on the crystal's structure and ground state.", "The gap in r²SCAN is typically 20 to 30% too narrow, by our tests."], "caution": "Some of these results are doubtful; see the notes after them.", "values": {"net_doping_per_cm3": [1e+18, 1e+19, 1e+20, 1e+21], "seebeck_coefficient_microvolt_per_K": {"300 K": [780, 581, 383, 182], "600 K": [814, 616, 417, 216], "900 K": [839, 640, 442, 242]}, "seebeck_coefficient_with_scattering_by_density_of_states_microvolt_per_K": {"300 K": [775, 577, 378, 182], "600 K": [838, 640, 442, 244], "900 K": [872, 674, 476, 278]}, "seebeck_coefficient_by_axis_microvolt_per_K": {"best conducting": {"300 K": [801, 602, 403, 200], "600 K": [825, 626, 428, 225], "900 K": [843, 645, 446, 245]}, "second": {"300 K": [752, 554, 355, 154], "600 K": [796, 597, 398, 198], "900 K": [831, 632, 434, 236]}, "third": {"300 K": [null, null, null, null], "600 K": [null, null, null, null], "900 K": [null, null, null, null]}}, "conductivity_over_relaxation_time_1e18_per_ohm_m_s": {"300 K": [0.0019, 0.019, 0.19, 1.8], "600 K": [0.0014, 0.014, 0.14, 1.3], "900 K": [0.0011, 0.011, 0.11, 1.1]}, "conductivity_over_relaxation_time_by_axis_1e18_per_ohm_m_s": {"best conducting": {"300 K": [0.0031, 0.031, 0.31, 3.1], "600 K": [0.0026, 0.026, 0.26, 2.5], "900 K": [0.0022, 0.022, 0.22, 2.1]}, "second": {"300 K": [0.0025, 0.025, 0.25, 2.2], "600 K": [0.0016, 0.016, 0.15, 1.4], "900 K": [0.0012, 0.012, 0.12, 1.1]}, "third": {"300 K": [null, null, null, null], "600 K": [null, null, null, null], "900 K": [null, null, null, null]}}, "fermi_level_below_the_valence_band_top_eV": {"300 K": [-0.19, -0.13, -0.07, 0.0], "600 K": [-0.41, -0.29, -0.17, -0.05], "900 K": [-0.65, -0.47, -0.29, -0.1]}, "conductivity_mass_in_electron_masses": {"300 K": [15, 15, 15, 16], "600 K": [20, 20, 20, 21], "900 K": [25, 25, 25, 26]}, "seebeck_mass_in_electron_masses": {"300 K": [9.2, 9.2, 9.1, 8.2], "600 K": [6.0, 6.0, 5.9, 5.5], "900 K": [4.8, 4.8, 4.8, 4.6]}, "highest_power_factor_over_relaxation_time_1e10_W_per_m_K2_s": {"300 K": 5.9, "600 K": 6.2, "900 K": 6.4}, "doping_at_that_power_factor_per_cm3": {"300 K": 1e+21, "600 K": 1e+21, "900 K": 1e+21}, "seebeck_coefficient_at_that_power_factor_microvolt_per_K": {"300 K": 186, "600 K": 216, "900 K": 242}, "gap_of_these_bands_eV": 6.6}, "structure": {"cell": {"a": 5.101, "b": 8.834, "c": 19.166, "beta": 95.6}, "sites": [["Ca", "4a", -0.0005, 0.0948, 0.0001], ["Al", "4a", 0.0359, 0.429, 0.1081], ["Al", "4a", 0.2504, 0.0828, 0.7502], ["Al", "4a", 0.2488, 0.4157, 0.75], ["Al", "4a", 0.4519, 0.2579, 0.8921], ["H", "4a", 0.1362, 0.1602, 0.1913], ["H", "4a", 0.3612, 0.3422, 0.3091], ["Si", "4a", 0.0452, 0.2415, 0.6049], ["Si", "4a", 0.4641, 0.0725, 0.3953], ["O", "4a", 0.038, 0.4463, 0.1976], ["O", "4a", 0.0453, 0.0668, 0.1982], ["O", "4a", 0.105, 0.245, 0.6897], ["O", "4a", 0.1371, 0.4008, 0.5714], ["O", "4a", 0.2106, 0.107, 0.5704], ["O", "4a", 0.2311, 0.2797, 0.0807], ["O", "4a", 0.2662, 0.3988, 0.9301], ["O", "4a", 0.2883, 0.2144, 0.4195], ["O", "4a", 0.3608, 0.0839, 0.9285], ["O", "4a", 0.3792, 0.2512, 0.8026], ["O", "4a", 0.4518, 0.4356, 0.3021], ["O", "4a", 0.4551, 0.0602, 0.3106]], "relaxed_in": "r²SCAN", "starting_structure": "a calculated one from the Materials Project"}, "ground_state": {"method": "r²SCAN", "program": "dft", "energy_above_hull_meV_per_atom": 0, "magnetic_order": "none"}, "notes_on_the_results": {"notes": ["The holes are so heavy that they may hop rather than move in bands, which the calculation assumes.", "The bands are r²SCAN's, corrected by a fit to HSE06's own levels at 36 k-points. Near the edges the fit misses a point that is left out of it by about 2 meV, on average.", "The bands have a gap of 6.60 eV, against a gap of 5.50 eV in r²SCAN with spin–orbit coupling.", "The sums count the calculated bands' states within 1.2 eV of the band edges, with BoltzTraP2's limit on the Fermi function's argument (fd._FD_XMAX) set to 60. For the second set, our script finds the mean squared velocity at each energy in bins of 0.005 meV, on up to eight randomly shifted k-meshes.", "BoltzTraP2 interpolated the bands from 894 k-points that symmetry leaves distinct, and misses further points near the edges by about 1 meV. The crystal's lattice planes lie up to 19.1 Å apart, so each k-point near a band edge was put on a line of 16 across the zone, at right angles to those planes. As a check, the sums were repeated with lines of half as many, and with a Fourier series that is smoother from one line to the next, each time with other random shifts. That changes the given tables of Seebeck coefficients and conductivities by 1% or less, with a coefficient's size taken as at least 86 μV/K and at most 500. Any that it changes by over 5%, or doesn't give, is null, as is an axis's coefficient wherever its conductivity is. So is any mass or power factor that rests on one, or itself changes by over 10%, or whose best doping isn't settled. The values along an axis are null wherever it conducts under 2% as well as the best, since the fit's errors of a few meV can exceed the bands' own dispersion along it.", "The values without an axis are for grains of all orientations side by side. In so low a symmetry the axes are the conductivity's principal ones, which are found anew at each doping and temperature. It can conduct under 5% as well along the third as it does at best, so the coefficient there is of little use.", "The highest power factor is sought among the dopings of 10¹⁷ to 10²¹ per cm³ that give the coefficient the carriers' own sign, and leave the Fermi level within 0.5 eV of the gap. At 600 and 900 K it is still rising at one of those limits."]}, "run_times": {"this_property": ["r²SCAN+SOC single point with band energies, 5 runs (42 atoms, 24 k-points): from 17 s (bands at 5 k-points) to 2.5 min (bands at 67 k-points) on 16 vCPUs, summing to 5.8 min.", "Gaussian-process model of a hybrid's correction to the bands, 3 runs: 1 to 2 s each on 4 vCPUs (Intel Xeon), summing to 4 s.", "HSE06+SOC single point with band energies, 5 runs (42 atoms, 12 k-points, bands at 6 k-points, light settings): 2.9 to 4.5 min each on 32 vCPUs (Intel Xeon), summing to 18 min.", "r²SCAN+SOC single point with band energies, 11 runs (42 atoms, 24 k-points): from 2.9 min to 8.8 min (both of those: bands at 70 k-points) on 16 vCPUs (Intel Xeon), summing to 61 min.", "BoltzTraP2, band interpolation and Boltzmann transport, 3 runs (42 atoms, 34 bands): from 43 s (454 irreducible k-points) to 2.2 min (894 irreducible k-points) on 4 vCPUs (AMD EPYC), summing to 4.6 min.", "Together these used 28 vCPU-hours."]}}